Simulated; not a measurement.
{"formula": "NbIr", "space_group": "P4/mmm", "property": "the elastic constants, and the bulk, shear and Young's moduli", "method": {"name": "small strains, starting from the crystal as relaxed in MS2", "program": "VASP 6.6.1", "run_in": "MS2", "as_run": ["VASP strained the relaxed crystal, in MS2."], "in_general": "The cell is strained slightly along each independent direction, its atoms are relaxed, and the elastic constants are read from the stresses, in the ground state's own method and magnetic order. The moduli are Hill's means for a dense polycrystal at 0 K. They say how a perfect crystal gives at first, and nothing of when it yields or breaks. Our DFT code, VASP or ABINIT gives the forces and stresses, and our own scripts fit the constants to them. Outside our DFT code they also relax the atoms, and they correct VASP's stress for its cutoff."}, "notes": ["VASP strained the relaxed crystal, in MS2."], "structure": {"cell": {"a": 2.844, "c": 3.857}, "sites": [["Nb", "1a", 0, 0, 0], ["Ir", "1d", 0.5, 0.5, 0.5]], "relaxed_in": "MS2", "starting_structure": "a measured one from the Crystallography Open Database"}, "values": {"bulk_modulus_in_GPa": 284, "shear_modulus_in_GPa": 116, "Young's_modulus_in_GPa": 307}, "notes_on_the_results": {"notes": ["Elastic constants in GPa (atoms relaxed under strains of about 2%, x along a and y in the plane of a and b): C₁₁ = 475, C₁₂ = 149, C₁₃ = 209, C₃₃ = 482, C₄₄ = 145, C₆₆ = 52.0.", "A polycrystal, by Hill's mean: bulk modulus 284 GPa, shear modulus 116 GPa, Young's modulus 307 GPa, Poisson's ratio 0.32."]}, "run_times": {"this_calculation": ["The learned potential PET-OMat, finite-difference Hessian to precondition DFT's relaxation, 4 runs (2 atoms): 1 to 2 s each on 4 vCPUs (AMD EPYC), summing to 5 s.", "VASP, MS2 relaxation in a fixed cell for the elastic constants, 3 runs (2 atoms, 17,661 k-points, 1 step): 4.3 to 10 min each on 32 vCPUs (AMD EPYC), summing to 24 min.", "VASP, MS2 relaxation in a fixed cell for the elastic constants (2 atoms, 17,661 k-points, 1 step): 6.8 min on 16 vCPUs (AMD EPYC).", "Together these used 14 vCPU-hours."]}}